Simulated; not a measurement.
{"formula": "BaSr3Pd2O4F4", "space_group": "P4mm", "property": "plasma frequency and Fermi velocity", "method": {"name": "r²SCAN", "program": "The DFT code and BoltzTraP2 26.3.1", "known_error": "In our tests on 28 metals, its plasma frequencies missed the measured ones by 13% in the median and were mostly too high, most of all in the magnets Fe and FeSn, at 1.7 and 2.6 times the measured."}, "notes": ["BoltzTraP2 interpolated the bands from 1598 irreducible k-points. The sums over the Fermi surface are at 300 K, without spin–orbit coupling. The plasma frequency is Drude's, unscreened. All electrons are taken to have one mean free path λ, which isn't calculated. Correlations that make electrons heavier are left out.", "These are the figures of the magnetic order that is given, and can change much with that order.", "The remaining notes are on the crystal's structure and ground state.", "Without a U, r²SCAN can turn an insulating oxide or halide with moments into a metal.", "r²SCAN can give a metal moments that are too large, or that the real one lacks, and can choose the wrong order."], "caution": "Some of these results are doubtful; see the notes after them.", "structure": {"cell": {"a": 4.071, "c": 13.107}, "sites": [["Ba", "1a", 0, 0, 0], ["Sr", "1a", 0, 0, 0.2789], ["Sr", "1b", 0.5, 0.5, 0.4983], ["Sr", "1b", 0.5, 0.5, 0.7647], ["Pd", "1a", 0, 0, 0.6264], ["Pd", "1b", 0.5, 0.5, 0.1349], ["O", "2c", 0.5, 0, 0.1524], ["O", "2c", 0.5, 0, 0.6334], ["F", "2c", 0.5, 0, 0.3903], ["F", "2c", 0.5, 0, 0.8739]], "relaxed_in": "r²SCAN", "starting_structure": "a calculated one from the Alexandria database"}, "values": {"plasma_frequency_eV": 1.78, "rms_fermi_velocity_1e5_m_per_s": 2.68, "resistivity_times_mean_free_path_1e-16_ohm_m2": 64.9, "lowest_plasma_frequency_eV": 0.02, "highest_plasma_frequency_eV": 2.18, "resistivity_times_mean_free_path_along_best_axis_1e-16_ohm_m2": 43.3, "resistivity_times_mean_free_path_along_worst_axis_1e-16_ohm_m2": null, "spin_polarisation_of_current_percent": -14}, "ground_state": {"method": "r²SCAN", "program": "dft", "energy_above_hull_meV_per_atom": 63, "magnetic_order": "ferromagnetic", "kind_of_order_is_decided_in_this_method": false}, "notes_on_the_results": {"notes": ["The plasma frequency is 2.18 eV in the ab plane and 0.02 along c, with a root mean square of 1.78.", "The resistivity times λ is 43.3 × 10⁻¹⁶ Ω m² in the ab plane and over 100000 along c, with a harmonic mean of 64.9. A product of over 999 isn't given as a value, since it is only rough, and the k-mesh's noise can make it far too low.", "The mean plasma frequency is 1.17 eV for the majority spin and 1.34 eV for the minority spin, which add in squares. In these sums the two spins have 0.04 and 0.22 states per eV and atom, with root-mean-square velocities of 4.43 and 2.20 × 10⁵ m/s. With one relaxation time, the current's spin polarisation is 14%, in favour of the minority spin.", "A plasma frequency under 0.2 eV may be mostly the k-mesh's noise.", "The remaining notes are on the crystal's structure and ground state.", "The magnetic order is undecided, since the lowest states are too close to rank with confidence."]}, "run_times": {"this_property": ["r²SCAN single point with band energies, 12 runs (14 atoms, 392 k-points, spin-polarised): from 28 s (bands at 45 k-points) to 92 s (bands at 320 k-points) on 16 vCPUs (AMD EPYC), summing to 13 min.", "BoltzTraP2, band interpolation and Boltzmann transport, 5 runs (14 atoms, 16 bands): from 5 s (45 irreducible k-points) to 25 s (1,598 irreducible k-points) on 4 vCPUs (AMD EPYC), summing to 51 s.", "Together these used 3.4 vCPU-hours."]}}